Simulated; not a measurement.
{"formula": "SrNiC2", "space_group": "Amm2", "property": "spontaneous polarisation and its reversal", "method": {"name": "r²SCAN, with a search for a non-polar structure from which the Berry phase could be followed, at 0 K", "program": "The DFT code, with our own scripts for that search", "known_error": "In our tests on eight crystals a second program repeated the reference's energy within about 4 meV per atom, but those references all had sound paths to their crystals, and lay less than 200 meV per atom above them."}, "notes": ["The reference was relaxed with its symmetry held, and is given with its own axes, origin and order of sites.", "References were sought only in the crystal's primitive cell. An antipolar order that needs a larger cell wasn't tried, and could lie far lower, even below the crystal.", "The remaining notes are on the crystal's structure and ground state.", "In an intermetallic compound, boride, carbide or silicide of a transition metal, the gap in r²SCAN can be too wide as well as too narrow."], "caution": "Some of these results are doubtful; see the notes after them.", "values": {"spontaneous_polarisation_μC_per_cm2": null, "switching_barrier_upper_bound_meV_per_atom": null, "polar_well_depth_upper_bound_meV_per_atom": null, "ideal_switching_field_upper_bound_MV_per_cm": null, "reference_energy_above_the_crystal_meV_per_atom": 816, "reference_structure": {"space_group": "Cmmm", "cell": {"a": 3.858, "b": 6.456, "c": 4.421}, "sites": [["Sr", "2a", 0, 0, 0], ["Ni", "2c", 0.5, 0, 0.5], ["C", "4f", 0.25, 0.25, 0.5]]}}, "structure": {"cell": {"a": 4.01, "b": 4.573, "c": 6.119}, "sites": [["Sr", "2a", 0, 0, 0], ["Ni", "2b", 0.5, 0, 0.3805], ["C", "4e", 0.5, 0.1452, 0.6871]], "relaxed_in": "r²SCAN", "starting_structure": "a calculated one from the Alexandria database"}, "ground_state": {"method": "r²SCAN", "program": "dft", "energy_above_hull_meV_per_atom": 0, "magnetic_order": "none"}, "notes_on_the_results": {"notes": ["No polarisation or barrier is given. The reference is a non-polar structure halfway to the reversed crystal, but it has no gap, or one under 0.15 eV, in r²SCAN (whose gaps are usually too narrow). Each atom is taken straight to a nearby place of its kind in the reversed copy, so routes on which a group turns far, and most on which layers slide, aren't tried.", "The reference lies so high that it says little of how firmly the crystal is polar, and no depth is given for the polar well.", "The search went on to far references, which take a large shear, or a shift of over 1.2 Å for some atom or 0.56 Å as a root mean square, but any that DFT was given couldn't be relaxed, or changed too far as it relaxed."]}, "run_times": {"this_property": ["r²SCAN relaxation, 4 runs (4 atoms): from 9 s (700 k-points, 5 steps) to 19 s (336 k-points, 13 steps) on 4 vCPUs, summing to 54 s.", "r²SCAN relaxation, 2 runs (4 atoms): 16 s (4,212 k-points, 6 steps) and 27 s (2,772 k-points, 5 steps) on 16 vCPUs (Intel Xeon).", "Together these used 15 vCPU-minutes."]}}